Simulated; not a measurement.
{"formula": "BiTiS2", "space_group": "P3m1", "property": "plasma frequency and Fermi velocity", "method": {"name": "r²SCAN+rVV10", "program": "The DFT code and BoltzTraP2 26.3.1", "known_error": "In our tests on 28 metals, its plasma frequencies missed the measured ones by 13% in the median and were mostly too high, most of all in the magnets Fe and FeSn, at 1.7 and 2.6 times the measured."}, "notes": ["BoltzTraP2 interpolated the bands from 1791 irreducible k-points. The sums over the Fermi surface are at 300 K, without spin–orbit coupling. The plasma frequency is Drude's, unscreened. All electrons are taken to have one mean free path λ, which isn't calculated. Correlations that make electrons heavier are left out."], "caution": "The crystal's structure or ground state is in some doubt; see the notes after the results.", "values": {"plasma_frequency_eV": 4.62, "rms_fermi_velocity_1e5_m_per_s": 5.27, "resistivity_times_mean_free_path_1e-16_ohm_m2": 13.4, "lowest_plasma_frequency_eV": 3.88, "highest_plasma_frequency_eV": 4.95, "resistivity_times_mean_free_path_along_best_axis_1e-16_ohm_m2": 12.0, "resistivity_times_mean_free_path_along_worst_axis_1e-16_ohm_m2": 17.3}, "structure": {"cell": {"a": 3.413, "c": 8.35}, "sites": [["Bi", "1a", 0, 0, 0], ["Ti", "1b", "1/3", "2/3", 0.4974], ["S", "1a", 0, 0, 0.3247], ["S", "1c", "2/3", "1/3", 0.6686]], "relaxed_in": "r²SCAN+rVV10", "starting_structure": "a calculated one from the Alexandria database"}, "ground_state": {"method": "r²SCAN+rVV10", "program": "dft", "energy_above_hull_meV_per_atom": 48, "magnetic_order": "none"}, "notes_on_the_results": {"notes": ["The plasma frequency is 4.95 eV in the ab plane and 3.88 along c, with a root mean square of 4.62. On their own k-mesh, these sums have 0.62 states per eV and atom at the Fermi level.", "The resistivity times λ is 12.0 × 10⁻¹⁶ Ω m² in the ab plane and 17.3 along c, with a harmonic mean of 13.4.", "The remaining notes are on the crystal's structure and ground state.", "Another structure of this formula, one from Alexandria in space group R-3m, lies 25 meV per atom below the crystal."]}, "run_times": {"this_property": ["r²SCAN+rVV10 single point with band energies, 5 runs (4 atoms, 576 k-points): from 13 s to 23 s (both of those: bands at 320 k-points) on 4 vCPUs, summing to 87 s.", "r²SCAN+rVV10 single point with band energies, 2 runs (4 atoms, 576 k-points): 13 s (bands at 619 k-points) and 18 s (bands at 1,791 k-points) on 16 vCPUs (Intel Xeon).", "BoltzTraP2, band interpolation and Boltzmann transport, 4 runs (4 atoms, 3 bands): from 7 s (119 irreducible k-points) to 22 s (1,791 irreducible k-points) on 4 vCPUs (AMD EPYC), summing to 47 s.", "Together these used 17 vCPU-minutes."]}}